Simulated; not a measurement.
{"formula": "LaPdSb", "space_group": "F-43m", "property": "spin–orbit splittings at the band edges", "method": {"name": "r²SCAN with spin–orbit coupling", "program": "dft", "known_error": "In our tests on 11 semiconductors with no atom heavier than tellurium, r²SCAN's split-off energies were typically 5% under the measured ones (in Carrier and Wei, arXiv:cond-mat/0403409), while its gaps are usually too narrow, and its spin splittings have had only one test against measurement (Sakano et al., arXiv:1205.3005)."}, "notes": ["The bands, and so the gap, were made self-consistent with spin–orbit coupling, with no atom moved.", "Coordinates of k are in the reciprocal axes of the conventional cell.", "The remaining notes are on the crystal's structure and ground state.", "Without spin–orbit coupling, a narrow gap in r²SCAN+rVV10 of a compound of Sb, Te, Hg or Tl can be too wide as well as too narrow."], "caution": "The crystal's structure or ground state is in some doubt; see the notes after the results.", "values": {"r²SCAN_gap_without_the_coupling_eV": 0.46, "r²SCAN_gap_with_the_coupling_eV": 0.37, "valence_top_at": "Γ", "conduction_bottom_at": "near k = (0.75, 0.01, 0)", "valence_split_off_energy_eV": 0.3, "valence_spin_splitting_meV": 0, "conduction_spin_splitting_meV": 3}, "structure": {"cell": {"a": 6.798}, "sites": [["La", "4a", 0, 0, 0], ["Pd", "4c", 0.25, 0.25, 0.25], ["Sb", "4b", 0.5, 0.5, 0.5]], "relaxed_in": "r²SCAN+rVV10", "starting_structure": "a calculated one from the Alexandria database"}, "ground_state": {"method": "r²SCAN+rVV10", "program": "dft", "energy_above_hull_meV_per_atom": 32, "magnetic_order": "none"}, "notes_on_the_results": {"notes": ["Without the coupling, the valence edge at Γ is a threefold level. With it, the edge there is fourfold, counting spins, and a twofold level lies 295 meV lower, which is the split-off energy.", "Without the coupling, the conduction edge isn't a threefold level that lies clear of the other bands, so it gets no split-off energy.", "Spins at the valence edge: the band's two branches lie within 1 meV of each other. At Γ the level is fourfold, or nearly, so no one linear coefficient describes it. In the directions that were tried, a step of 0.004 Å⁻¹ parts the two levels nearest the gap as an α of up to 0.10 eV Å would, which doesn't count.", "Spins at the conduction edge: the band's two branches lie 3.5 meV apart. The edge is a valley away from the k-points at which time reversal makes them meet, so it has no linear coefficient. Of such points the band comes nearest to the edge at X, 12 meV higher, near which its branches part by 2αk, with α of 0.19 eV Å across [1 0 0] and next to nothing along it.", "The remaining notes are on the crystal's structure and ground state.", "The crystal lies 32 meV per atom above another structure of this formula, one from the Materials Project in space group P6_3/mmc."]}, "run_times": {"this_property": ["r²SCAN single point, 2 runs (3 atoms): 5 s (5×5×5 k-mesh) and 7 s (8×8×8 k-mesh) on 4 vCPUs (AMD EPYC).", "r²SCAN single point with band energies, 2 runs (3 atoms, 7×7×7 k-mesh): 6 s (bands at 8 k-points) and 9 s (bands at 69 k-points) on 4 vCPUs (AMD EPYC).", "r²SCAN+SOC single point with band energies (3 atoms, 6×6×6 k-mesh, with a search for the band edges over many further k-points): 15 s on 4 vCPUs (AMD EPYC).", "Together these used 2.8 vCPU-minutes."]}}